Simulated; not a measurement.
{"formula": "Cs2RbCoH6", "space_group": "Fm-3m", "property": "refractive index and optical absorption", "method": {"name": "r²SCAN by independent particles, moved to HSE06's gap, without excitons, local fields, phonons or spin–orbit coupling", "program": "dft"}, "notes": ["The onsets share the error of HSE06's gap. In our tests on eight compounds of Cr, Fe, Co or Ni without moments, HSE06's gap was always wider than the measured one, by 0.5 to 2.3 eV, about as much as it lay above plain r²SCAN's.", "The remaining notes are on the crystal's structure and ground state.", "The gap in r²SCAN is typically 20 to 30% too narrow, by our tests."], "caution": "Some of these results are doubtful; see the notes after them.", "values": {"refractive_index_at_long_wavelengths": 1.78, "electronic_permittivity": 3.17, "refractive_index_at_589_nm": 1.81, "abbe_number": 33, "onset_of_direct_absorption_at_1_per_μm_eV": 5.3, "onset_above_band_gap_eV": 1.07, "onset_of_direct_absorption_at_10_per_μm_eV": 5.96, "direct_absorption_at_589_nm_per_μm": 0, "efficiency_of_an_ideal_solar_cell_0.5_μm_thick_by_direct_absorption_percent": 0.0}, "structure": {"cell": {"a": 8.766}, "sites": [["Cs", "8c", 0.25, 0.25, 0.25], ["Rb", "4a", 0, 0, 0], ["Co", "4b", 0.5, 0.5, 0.5], ["H", "24e", 0.321, 0, 0]], "relaxed_in": "r²SCAN", "starting_structure": "a calculated one from the Alexandria database"}, "ground_state": {"method": "r²SCAN", "program": "dft", "energy_above_hull_meV_per_atom": 0, "magnetic_order": "none"}, "notes_on_the_results": {"notes": ["The shift to HSE06's gap, of 1.90 eV, is probably set by d or f levels. It would then be false for the other transitions, and this spectrum far from the real one.", "Every transition is moved up by 1.90 eV, which makes the least direct gap 4.27 eV, as in HSE06. The band gap in HSE06 is 4.23 eV, and without phonons nothing is absorbed between the two.", "The transition across r²SCAN's least direct gap, at X, is forbidden or nearly so: its Kane energy 2|p|²/m is under 0.01 eV. The first transition at that point whose mean Kane energy is 1 eV or more lies 2.16 eV higher.", "Direct absorption that is under 1 per μm, but can still matter in a thick piece, begins at the least direct gap of 4.27 eV.", "Up to 11 eV, the mean ε₂, smoothed by 0.1 eV, has peaks of 6.8 at 6.5 eV and 3.8 at 9.4 eV.", "Spin–orbit coupling, which is left out, narrows the band gap by 0.05 eV, and may move the onsets by as much.", "If this gap lies between the filled and the empty d levels of Co, HSE06 may overstate it, since in pyrite it sets such levels over 1 eV farther apart than GW does (Zhang and Jiang, 2021, Front. Chem. 9, 747972). The onsets would then be too high, and the index too low."], "on_the_method": {"known_error": "In our test on pyrite, in which so large a shift was set by d levels, this method put the edge of absorption over 1 eV too high."}}, "run_times": {"this_property": ["HSE06 single point (10 atoms, 4×4×4 k-mesh): 10 s on 16 vCPUs (Intel Xeon).", "r²SCAN single point with independent-particle optics (10 atoms, 5×5×5 k-mesh, 65 bands, k·p interpolation between the k-points): 13 s on 4 vCPUs (AMD EPYC).", "r²SCAN single point with independent-particle optics (10 atoms, 5×5×5 k-mesh, 1 k-point for the optics, 21 empty bands): 7 s on 4 vCPUs (Intel Xeon).", "Together these used 4.0 vCPU-minutes."]}}